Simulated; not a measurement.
{"formula": "K3LaF7", "space_group": "Cm", "property": "magnetic ground state among collinear orders", "method": {"name": "r²SCAN", "program": "dft", "known_error": "On oxides and halides that come out as metals without a U in our tests, it told rightly whether a magnet has a net moment or is an antiferromagnet in 25 of 44, and gave moments to 32 of 38 that have no magnetic order. Its competing phases and elements may have used any of our builds. Put on one zero, their energies agreed within 0.13 meV per atom in nine of ten, but about one magnetic run in fifty ended in another state."}, "notes": ["The moments are spins alone, and a site's is that within a sphere whose radius is about 0.4 of its atom's shortest bond.", "A label such as F4 counts that element's sites, in the structure's order.", "r²SCAN can give a metal moments that are too large, or that the real one lacks, and can choose the wrong order."], "caution": "Some of these results are doubtful; see the notes after them.", "structure": {"cell": {"a": 9.296, "b": 8.895, "c": 6.857, "beta": 132.21}, "sites": [["K", "2a", 0, 0, 0], ["K", "4b", 0.0089, 0.2728, 0.5643], ["La", "2a", 0.5617, 0, 0.1194], ["F", "2a", 0.3696, 0, 0.2221], ["F", "2a", 0.6738, 0, 0.902], ["F", "2a", 0.8814, 0, 0.5135], ["F", "4b", 0.1241, 0.2456, 0.295], ["F", "4b", 0.3763, 0.2072, 0.8141]], "relaxed_in": "r²SCAN", "starting_structure": "a calculated one from the Alexandria database"}, "values": {"magnetic_order": "ferromagnetic", "kind_of_order_is_decided_in_this_method": false, "net_moment_μB_per_formula_unit": 1.0, "magnetisation_T": 0.056, "site_moments_μB": {"F4": 0.27, "F5": 0.25}, "spin_polarisation_at_fermi_level_percent": -100, "whole_band_gap_of_the_insulating_spin_eV": 7.25, "list_of_orders": [{"order": "parallel spins", "energy_meV_per_magnetic_atom": 0}, {"order": "spins opposed in none of the F4–F5 pairs at 2.66 Å, none of the F5–F5 pairs at 3.69 Å and all of the F4–F4 pairs at 4.65 Å", "energy_meV_per_magnetic_atom": 0.0}, {"order": "spins opposed in none of the F4–F5 pairs at 2.66 Å, all of the F5–F5 pairs at 3.69 Å and none of the F4–F4 pairs at 4.65 Å", "energy_meV_per_magnetic_atom": 0.4}]}, "ground_state": {"method": "r²SCAN", "program": "dft", "energy_above_hull_meV_per_atom": 89}, "notes_on_the_results": {"notes": ["By their coarse meshes of k-points, the list's energies can be several meV off.", "The polarisation is averaged over about 0.1 eV, and is negative since it favours the minority spin.", "The magnetic order is undecided, since the lowest states are too close to rank with confidence. One of them has opposed spins and no net moment, and the values are for another.", "This is the lowest state found from 18 collinear starts. The list's distances and energies, per magnetic atom, are from rougher runs with fewer k-points, on the structure relaxed from parallel spins. With the full k-points, and relaxed only where that promised a gain, the best other state lies 0.1 meV per magnetic atom higher. The list leaves out further states, from +0.8 up. The atoms that count as magnetic here are 4/7 of the F.", "It is a half-metal, with its gap in the majority spin. The crystal's carriers and moments are those of holes in its anions' p bands. A functional without exact exchange spreads such holes too far, and so can a hybrid on the same symmetric structure. A real crystal would probably trap them, on single anions or in bonds between two, and not be a magnetic metal."]}}